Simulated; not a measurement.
{"formula": "Ba2BiSbO6", "space_group": "C2/m", "property": "Seebeck coefficient against doping and temperature", "of": {"carriers": "electrons"}, "method": {"name": "Boltzmann equation at a constant relaxation time, on HSE06's bands with spin–orbit coupling, as our own script fitted them to its levels and r²SCAN's", "program": "The DFT code and BoltzTraP2 26.3.1", "known_error": "In our only tests with gaps over 1 eV in r²SCAN, on three oxides and TiCoSb, whose gaps reach 2.2 eV, it fell short of all 14 measured coefficients, typically by a third."}, "notes": ["BoltzTraP2 interpolated the bands from 594 k-points that symmetry leaves distinct, and misses further points near the edges by about 1 meV.", "Each mass is that of one parabolic band with as many electrons and the same conductivity or Seebeck coefficient.", "The values without an axis are for grains of all orientations side by side. In so low a symmetry the axes are the conductivity's principal ones, which are found anew at each doping and temperature.", "While one sign of carrier conducts, the coefficient depends on how the relaxation time changes with energy, and not on its length. The second set of values has scattering in proportion to the density of states, which in doped crystals missed measurements by more, nearly always falling short, and sometimes had the wrong sign.", "Doping only moves the Fermi level in the static crystal's bands, which is crude at 10²¹ per cm³. Phonon drag and polarons are left out, and whether the crystal can be so doped or so heated isn't calculated.", "The remaining notes are on the crystal's structure and ground state.", "With spin–orbit coupling a gap in r²SCAN is usually too narrow, so it needn't be nearer the real one than the gap without."], "values": {"net_doping_per_cm3": [1e+18, 1e+19, 1e+20, 1e+21], "seebeck_coefficient_microvolt_per_K": {"300 K": [-438, -249, -112, -40], "600 K": [-566, -370, -196, -75], "900 K": [-640, -443, -255, -104]}, "seebeck_coefficient_with_scattering_by_density_of_states_microvolt_per_K": {"300 K": [-358, -175, -44, -6], "600 K": [-466, -272, -106, -19], "900 K": [-536, -340, -158, -38]}, "seebeck_coefficient_by_axis_microvolt_per_K": {"best conducting": {"300 K": [-438, -248, -108, -38], "600 K": [-562, -366, -192, -73], "900 K": [-635, -438, -251, -102]}, "second": {"300 K": [-435, -247, -111, -41], "600 K": [-564, -369, -196, -78], "900 K": [-641, -445, -260, -107]}, "third": {"300 K": [-442, -253, -116, -39], "600 K": [-572, -377, -202, -75], "900 K": [-644, -446, -255, -103]}}, "conductivity_over_relaxation_time_1e18_per_ohm_m_s": {"300 K": [0.072, 0.72, 6.8, 53], "600 K": [0.067, 0.66, 6.3, 50], "900 K": [0.06, 0.6, 5.8, 46]}, "conductivity_over_relaxation_time_by_axis_1e18_per_ohm_m_s": {"best conducting": {"300 K": [0.08, 0.8, 7.4, 54], "600 K": [0.073, 0.72, 6.8, 51], "900 K": [0.064, 0.64, 6.1, 47]}, "second": {"300 K": [0.072, 0.71, 6.6, 54], "600 K": [0.065, 0.65, 6.2, 51], "900 K": [0.058, 0.58, 5.6, 47]}, "third": {"300 K": [0.064, 0.64, 6.3, 51], "600 K": [0.062, 0.62, 6.1, 48], "900 K": [0.057, 0.57, 5.6, 44]}}, "fermi_level_above_the_conduction_band_bottom_eV": {"300 K": [-0.06, 0.01, 0.11, 0.33], "600 K": [-0.19, -0.07, 0.08, 0.32], "900 K": [-0.35, -0.17, 0.02, 0.3]}, "conductivity_mass_in_electron_masses": {"300 K": [0.39, 0.39, 0.42, 0.53], "600 K": [0.42, 0.43, 0.44, 0.56], "900 K": [0.47, 0.47, 0.49, 0.61]}, "seebeck_mass_in_electron_masses": {"300 K": [0.65, 0.68, 0.89, 1.3], "600 K": [0.88, 0.89, 1.0, 1.3], "900 K": [1.0, 1.0, 1.1, 1.3]}, "highest_power_factor_over_relaxation_time_1e10_W_per_m_K2_s": {"300 K": 9.7, "600 K": 32, "900 K": 54}, "doping_at_that_power_factor_per_cm3": {"300 K": 4e+20, "600 K": 5e+20, "900 K": 5e+20}, "seebeck_coefficient_at_that_power_factor_microvolt_per_K": {"300 K": -64, "600 K": -110, "900 K": -140}, "with_a_coefficient_of_at_least_100_microvolt_per_K": {"highest_power_factor_over_relaxation_time_1e10_W_per_m_K2_s": {"300 K": 8.9}, "doping_at_that_power_factor_per_cm3": {"300 K": 1e+20}, "seebeck_coefficient_at_that_power_factor_microvolt_per_K": {"300 K": -101}}, "gap_of_these_bands_eV": 2.52}, "structure": {"cell": {"a": 10.465, "b": 6.041, "c": 6.094, "beta": 125.32}, "sites": [["Ba", "4i", 0.2489, 0, 0.7459], ["Bi", "2a", 0, 0, 0], ["Sb", "2d", 0, 0.5, 0.5], ["O", "4i", 0.2692, 0, 0.2141], ["O", "8j", 0.0294, 0.2666, 0.2999]], "relaxed_in": "r²SCAN", "starting_structure": "a measured one from the Crystallography Open Database"}, "ground_state": {"method": "r²SCAN", "program": "dft", "energy_above_hull_meV_per_atom": 0, "magnetic_order": "none"}, "notes_on_the_results": {"notes": ["The bands are r²SCAN's, corrected by a fit to HSE06's own levels at 53 k-points. Near the edges the fit misses a point that is left out of it by about 2 meV, on average.", "The bands have a gap of 2.52 eV, against a gap of 2.02 eV in r²SCAN with spin–orbit coupling.", "Within 0.3 eV of their bottom, the conduction bands have minima at the zone-boundary point k = (0, 0, 0.5) (one valley), at the zone-boundary point k = (1, 0, −0.5) (one valley, 0.01 eV higher), at the zone-boundary point k = (0.5, 0.5, 0) (2 valleys, 0.10 eV higher) and at Γ (one valley, 0.20 eV higher). Here k is in the reciprocal axes of the conventional cell. Valleys with a barrier of under 15 meV between them count as one.", "The highest power factor is sought among the dopings of 10¹⁷ to 10²¹ per cm³ that give the coefficient the carriers' own sign, and leave the Fermi level within 0.5 eV of the gap. At 300 K its coefficient is under 100 μV/K in size, so the carriers' own conduction of heat would leave a poor thermoelectric.", "The remaining notes are on the crystal's structure and ground state.", "Without spin–orbit coupling, a wide gap in r²SCAN of an oxide of Bi is typically within about 10% of the measured edge of absorption."]}, "run_times": {"this_property": ["r²SCAN+SOC single point with band energies, 7 runs (10 atoms, 4×4×4 k-mesh): from 9 s (bands at 10 k-points) to 29 s (bands at 148 k-points) on 16 vCPUs (AMD EPYC), summing to 2.4 min.", "Gaussian-process model of a hybrid's correction to the bands, 3 runs: 1 s each on 4 vCPUs (Intel Xeon), summing to 3 s.", "HSE06+SOC single point with band energies, 2 runs (10 atoms, 3×3×3 k-mesh, light settings): 64 s (bands at 24 k-points) and 66 s (bands at 19 k-points) on 16 vCPUs (AMD EPYC).", "BoltzTraP2, band interpolation and Boltzmann transport (10 atoms, 2 bands, 594 irreducible k-points): 5 s on 4 vCPUs (Intel Xeon).", "BoltzTraP2, band interpolation and search for valleys (10 atoms, 2 bands, 594 irreducible k-points): 4 s on 4 vCPUs (Intel Xeon).", "Together these used 74 vCPU-minutes."]}}